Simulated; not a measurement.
{"material": "amorphous AlDyO₃ on 4H-SiC", "family": "amorphous insulators on GaN and silicon carbide", "design": {"channel": "4H-SiC", "host": "Dy", "guest": "Al", "share": 0.5, "nitrogen": 0}, "what": "one periodic stack of amorphous AlDyO₃ and 4H-SiC(0001), with two interfaces", "formula": "Al20Dy20C120H24O72Si120", "method": "Quenched from the melt with the learned potential PET-MAD, and partly relaxed in r²SCAN (our DFT code) with the channel's inner planes held. The barriers use this stack's line-up, HSE06 edges for the channel, and dielectric-dependent PBE0 edges for the vibrating glass. The channel is two mirrored halves, whose backs are capped with hydrogen and face each other across a gap.", "check_against_measurements": {"summary": "Barriers for holes were compared with 18 photoemission values from three groups, mostly of simple oxides on GaN. A change of insulator within one group's values was 0.63 eV off, against 1.03 eV for predicting no change, but among the metal oxides alone it was hardly better than predicting no change. Barriers for electrons failed the same check (1.6 eV off, no better than no change), and oxynitrides, the interface's own dipole and the other properties are unchecked.", "properties": {"barrier for holes": {"bar": "missed, with an error in a change of 0.63 eV, where 0.5 was allowed and predicting no change gives 1.03", "least_change_taken_as_resolved": "0.65 eV"}}, "failed": {"barrier for electrons": "an error in a change of 1.63 eV, against a bar of 0.50 and 1.60 for predicting no change"}}, "known_limit": "Against 12 measured cases on GaN and SiC, ten of this method's conduction edges were within about 0.8 eV, as often high as low. MgO's was about 3 eV too low, and that of an oxide of Al and Ti 1.5 eV too high. So a change in the barrier for electrons between insulators was no better than predicting none. Where our DFT code holds a lanthanide's 4f shell in the core, it uses pslibrary's PAW files with an added f projector. That projector was set by agreement with VASP, so a repeat in VASP isn't wholly independent.", "caveats": ["The learned potential treated Dy as Y. DFT has Dy with its 4f shell in the core, so the edges leave out any 4f levels.", "By our own rule, a cell is partly crystallised if its cations' strongest Bragg peak is over half a perfect crystal's. Glassy ones have 0.15 to 0.4 of it, and some lie between.", "The hybrid's gaps of these glasses can miss those of real films by about 2 eV either way. Silica's is 9.9 eV against a measured 8.9 (Afanas'ev and Stesmans, 2000), and MgO's barriers on GaN are 2.3 eV for holes and 0.1 for electrons, against a measured 1.2 and 2.8 (Supardan and colleagues, 2019)."], "against_photoemission": "This very pair wasn't compared. In the check's Al₂O₃ on 4H-SiC, the insulator's conduction edge over the channel's valence edge is 0.82 eV below one group's measured value, and the barrier for holes is 0.71 eV above one group's measured value. In the check's Al₂Hf₂O₇ on 4H-SiC, the insulator's conduction edge over the channel's valence edge is 0.24 eV below one group's measured value, and the barrier for holes is 1.01 eV above one group's measured value. This design may miss by another amount.", "quench_ps": 13.8, "partly_crystallised": false, "strongest_bragg_peak_of_the_cations": 0.282, "barriers_ev": {"electrons": 0.615, "holes": 2.552}, "r2scan_gap_at_one_k_point_ev": 2.824, "largest_force_left_ev_angstrom": 0.135, "structure_from_learned_potential": {"lattice_angstrom": [[9.228, 5.328, 0.0], [-9.228, 5.328, 0.0], [0.0, 0.0, 45.23]], "sites_fractional": [["Si", 0.0033, 0.5048, 0.6058], ["Si", 0.1657, 0.8331, 0.6038], ["Si", 0.9998, 0.0025, 0.6027], ["Si", 0.1597, 0.3301, 0.6069], ["Si", 0.3353, 0.6639, 0.6056], ["Si", 0.3316, 0.1673, 0.6072], ["Si", 0.499, 0.4978, 0.6058], ["Si", 0.668, 0.8348, 0.6073], ["Si", 0.4923, 0.9926, 0.6082], ["Si", 0.6644, 0.3331, 0.6083], ["Si", 0.83, 0.665, 0.6047], ["Si", 0.832, 0.1699, 0.6072], ["C", 0.1703, 0.6689, 0.5916], ["C", 0.332, 0.0002, 0.5924], ["C", 0.1672, 0.1687, 0.5918], ["C", 0.3306, 0.4959, 0.5925], ["C", 0.5002, 0.8326, 0.5929], ["C", 0.5, 0.3323, 0.5926], ["C", 0.6647, 0.6666, 0.5923], ["C", 0.8319, 0.0029, 0.592], ["C", 0.6613, 0.164, 0.5945], ["C", 0.8313, 0.4984, 0.5929], ["C", 0.9979, 0.8317, 0.591], ["C", 0.9973, 0.3346, 0.5922], ["Si", 0.1676, 0.667, 0.55], ["Si", 0.3336, 0.0004, 0.5505], ["Si", 0.1674, 0.1678, 0.5502], ["Si", 0.3327, 0.499, 0.5505], ["Si", 0.5002, 0.8336, 0.5508], ["Si", 0.5002, 0.333, 0.5507], ["Si", 0.6661, 0.6667, 0.5504], ["Si", 0.8326, 0.0008, 0.5503], ["Si", 0.6653, 0.1661, 0.5513], ["Si", 0.8323, 0.499, 0.5506], ["Si", 0.9995, 0.8327, 0.5495], ["Si", 0.9994, 0.3332, 0.5505], ["C", 0.1667, 0.5, 0.5364], ["C", 0.3333, 0.8333, 0.5364], ["C", 0.1667, 1.0, 0.5364], ["C", 0.3333, 0.3333, 0.5364], ["C", 0.5, 0.6667, 0.5364], ["C", 0.5, 0.1667, 0.5364], ["C", 0.6667, 0.5, 0.5364], ["C", 0.8333, 0.8333, 0.5364], ["C", 0.6667, 1.0, 0.5364], ["C", 0.8333, 0.3333, 0.5364], ["C", 0.0, 0.6667, 0.5364], ["C", 0.0, 0.1667, 0.5364], ["Si", 0.1667, 0.5, 0.4945], ["Si", 0.3333, 0.8333, 0.4945], ["Si", 0.1667, 1.0, 0.4945], ["Si", 0.3333, 0.3333, 0.4945], ["Si", 0.5, 0.6667, 0.4945], ["Si", 0.5, 0.1667, 0.4945], ["Si", 0.6667, 0.5, 0.4945], ["Si", 0.8333, 0.8333, 0.4945], ["Si", 0.6667, 1.0, 0.4945], ["Si", 0.8333, 0.3333, 0.4945], ["Si", 0.0, 0.6667, 0.4945], ["Si", 0.0, 0.1667, 0.4945], ["C", 0.1667, 0.6667, 0.4806], ["C", 0.3333, 0.0, 0.4806], ["C", 0.1667, 0.1667, 0.4806], ["C", 0.3333, 0.5, 0.4806], ["C", 0.5, 0.8333, 0.4806], ["C", 0.5, 0.3333, 0.4806], ["C", 0.6667, 0.6667, 0.4806], ["C", 0.8333, 0.0, 0.4806], ["C", 0.6667, 0.1667, 0.4806], ["C", 0.8333, 0.5, 0.4806], ["C", 0.0, 0.8333, 0.4806], ["C", 0.0, 0.3333, 0.4806], ["Si", 0.1667, 0.6667, 0.4389], ["Si", 0.3333, 0.0, 0.4389], ["Si", 0.1667, 0.1667, 0.4389], ["Si", 0.3333, 0.5, 0.4389], ["Si", 0.5, 0.8333, 0.4389], ["Si", 0.5, 0.3333, 0.4389], ["Si", 0.6667, 0.6667, 0.4389], ["Si", 0.8333, 0.0, 0.4389], ["Si", 0.6667, 0.1667, 0.4389], ["Si", 0.8333, 0.5, 0.4389], ["Si", 0.0, 0.8333, 0.4389], ["Si", 0.0, 0.3333, 0.4389], ["C", 1.0, 0.5, 0.4251], ["C", 0.1667, 0.8333, 0.4251], ["C", 0.0, 0.0, 0.4251], ["C", 0.1667, 0.3333, 0.4251], ["C", 0.3333, 0.6667, 0.4251], ["C", 0.3333, 0.1667, 0.4251], ["C", 0.5, 0.5, 0.4251], ["C", 0.6667, 0.8333, 0.4251], ["C", 0.5, 1.0, 0.4251], ["C", 0.6667, 0.3333, 0.4251], ["C", 0.8333, 0.6667, 0.4251], ["C", 0.8333, 0.1667, 0.4251], ["Si", 1.0, 0.5, 0.3832], ["Si", 0.1667, 0.8333, 0.3832], ["Si", 0.0, 0.0, 0.3832], ["Si", 0.1667, 0.3333, 0.3832], ["Si", 0.3333, 0.6667, 0.3832], ["Si", 0.3333, 0.1667, 0.3832], ["Si", 0.5, 0.5, 0.3832], ["Si", 0.6667, 0.8333, 0.3832], ["Si", 0.5, 1.0, 0.3832], ["Si", 0.6667, 0.3333, 0.3832], ["Si", 0.8333, 0.6667, 0.3832], ["Si", 0.8333, 0.1667, 0.3832], ["C", 0.1667, 0.6667, 0.3693], ["C", 0.3333, 0.0, 0.3693], ["C", 0.1667, 0.1667, 0.3693], ["C", 0.3333, 0.5, 0.3693], ["C", 0.5, 0.8333, 0.3693], ["C", 0.5, 0.3333, 0.3693], ["C", 0.6667, 0.6667, 0.3693], ["C", 0.8333, 0.0, 0.3693], ["C", 0.6667, 0.1667, 0.3693], ["C", 0.8333, 0.5, 0.3693], ["C", 0.0, 0.8333, 0.3693], ["C", 0.0, 0.3333, 0.3693], ["H", 0.1667, 0.6667, 0.3456], ["H", 0.3333, 0.0, 0.3456], ["H", 0.1667, 0.1667, 0.3456], ["H", 0.3333, 0.5, 0.3456], ["H", 0.5, 0.8333, 0.3456], ["H", 0.5, 0.3333, 0.3456], ["H", 0.6667, 0.6667, 0.3456], ["H", 0.8333, 0.0, 0.3456], ["H", 0.6667, 0.1667, 0.3456], ["H", 0.8333, 0.5, 0.3456], ["H", 0.0, 0.8333, 0.3456], ["H", 0.0, 0.3333, 0.3456], ["Si", 0.9983, 0.5049, 0.9987], ["Si", 0.1707, 0.8398, 0.9997], ["Si", 0.0005, 0.0051, 0.9988], ["Si", 0.1701, 0.3367, 0.9991], ["Si", 0.3389, 0.6689, 0.0001], ["Si", 0.3356, 0.1699, 0.9997], ["Si", 0.5053, 0.5051, 0.9988], ["Si", 0.6674, 0.8346, 0.999], ["Si", 0.5004, 0.004, 0.0012], ["Si", 0.6709, 0.3386, 0.0002], ["Si", 0.8317, 0.6693, 0.0004], ["Si", 0.835, 0.1685, 0.003], ["C", 0.168, 0.6694, 0.0129], ["C", 0.3353, 0.0042, 0.0145], ["C", 0.1687, 0.1698, 0.0135], ["C", 0.3364, 0.5004, 0.0134], ["C", 0.5029, 0.8383, 0.0137], ["C", 0.503, 0.3371, 0.0129], ["C", 0.6666, 0.6697, 0.0144], ["C", 0.8335, 0.0009, 0.0142], ["C", 0.6682, 0.1701, 0.0144], ["C", 0.8344, 0.5033, 0.0143], ["C", 0.0015, 0.8375, 0.0126], ["C", 0.0029, 0.3383, 0.0133], ["Si", 0.1666, 0.667, 0.0551], ["Si", 0.3334, 0.0004, 0.056], ["Si", 0.167, 0.1672, 0.0553], ["Si", 0.3339, 0.4996, 0.0554], ["Si", 0.5006, 0.8342, 0.0556], ["Si", 0.5005, 0.3344, 0.0553], ["Si", 0.6662, 0.667, 0.0557], ["Si", 0.8332, 0.9995, 0.0558], ["Si", 0.6667, 0.1672, 0.0562], ["Si", 0.8335, 0.5005, 0.0558], ["Si", 0.0004, 0.8343, 0.0551], ["Si", 0.0012, 0.3348, 0.0556], ["C", 0.1667, 0.5, 0.0695], ["C", 0.3333, 0.8333, 0.0695], ["C", 0.1667, 1.0, 0.0695], ["C", 0.3333, 0.3333, 0.0695], ["C", 0.5, 0.6667, 0.0695], ["C", 0.5, 0.1667, 0.0695], ["C", 0.6667, 0.5, 0.0695], ["C", 0.8333, 0.8333, 0.0695], ["C", 0.6667, 1.0, 0.0695], ["C", 0.8333, 0.3333, 0.0695], ["C", 0.0, 0.6667, 0.0695], ["C", 0.0, 0.1667, 0.0695], ["Si", 0.1667, 0.5, 0.1113], ["Si", 0.3333, 0.8333, 0.1113], ["Si", 0.1667, 1.0, 0.1113], ["Si", 0.3333, 0.3333, 0.1113], ["Si", 0.5, 0.6667, 0.1113], ["Si", 0.5, 0.1667, 0.1113], ["Si", 0.6667, 0.5, 0.1113], ["Si", 0.8333, 0.8333, 0.1113], ["Si", 0.6667, 1.0, 0.1113], ["Si", 0.8333, 0.3333, 0.1113], ["Si", 0.0, 0.6667, 0.1113], ["Si", 0.0, 0.1667, 0.1113], ["C", 0.1667, 0.6667, 0.1253], ["C", 0.3333, 0.0, 0.1253], ["C", 0.1667, 0.1667, 0.1253], ["C", 0.3333, 0.5, 0.1253], ["C", 0.5, 0.8333, 0.1253], ["C", 0.5, 0.3333, 0.1253], ["C", 0.6667, 0.6667, 0.1253], ["C", 0.8333, 0.0, 0.1253], ["C", 0.6667, 0.1667, 0.1253], ["C", 0.8333, 0.5, 0.1253], ["C", 0.0, 0.8333, 0.1253], ["C", 0.0, 0.3333, 0.1253], ["Si", 0.1667, 0.6667, 0.167], ["Si", 0.3333, 0.0, 0.167], ["Si", 0.1667, 0.1667, 0.167], ["Si", 0.3333, 0.5, 0.167], ["Si", 0.5, 0.8333, 0.167], ["Si", 0.5, 0.3333, 0.167], ["Si", 0.6667, 0.6667, 0.167], ["Si", 0.8333, 0.0, 0.167], ["Si", 0.6667, 0.1667, 0.167], ["Si", 0.8333, 0.5, 0.167], ["Si", 0.0, 0.8333, 0.167], ["Si", 0.0, 0.3333, 0.167], ["C", 1.0, 0.5, 0.1808], ["C", 0.1667, 0.8333, 0.1808], ["C", 0.0, 0.0, 0.1808], ["C", 0.1667, 0.3333, 0.1808], ["C", 0.3333, 0.6667, 0.1808], ["C", 0.3333, 0.1667, 0.1808], ["C", 0.5, 0.5, 0.1808], ["C", 0.6667, 0.8333, 0.1808], ["C", 0.5, 1.0, 0.1808], ["C", 0.6667, 0.3333, 0.1808], ["C", 0.8333, 0.6667, 0.1808], ["C", 0.8333, 0.1667, 0.1808], ["Si", 1.0, 0.5, 0.2227], ["Si", 0.1667, 0.8333, 0.2227], ["Si", 0.0, 0.0, 0.2227], ["Si", 0.1667, 0.3333, 0.2227], ["Si", 0.3333, 0.6667, 0.2227], ["Si", 0.3333, 0.1667, 0.2227], ["Si", 0.5, 0.5, 0.2227], ["Si", 0.6667, 0.8333, 0.2227], ["Si", 0.5, 1.0, 0.2227], ["Si", 0.6667, 0.3333, 0.2227], ["Si", 0.8333, 0.6667, 0.2227], ["Si", 0.8333, 0.1667, 0.2227], ["C", 0.1667, 0.6667, 0.2366], ["C", 0.3333, 0.0, 0.2366], ["C", 0.1667, 0.1667, 0.2366], ["C", 0.3333, 0.5, 0.2366], ["C", 0.5, 0.8333, 0.2366], ["C", 0.5, 0.3333, 0.2366], ["C", 0.6667, 0.6667, 0.2366], ["C", 0.8333, 0.0, 0.2366], ["C", 0.6667, 0.1667, 0.2366], ["C", 0.8333, 0.5, 0.2366], ["C", 0.0, 0.8333, 0.2366], ["C", 0.0, 0.3333, 0.2366], ["H", 0.1667, 0.6667, 0.2603], ["H", 0.3333, 0.0, 0.2603], ["H", 0.1667, 0.1667, 0.2603], ["H", 0.3333, 0.5, 0.2603], ["H", 0.5, 0.8333, 0.2603], ["H", 0.5, 0.3333, 0.2603], ["H", 0.6667, 0.6667, 0.2603], ["H", 0.8333, 0.0, 0.2603], ["H", 0.6667, 0.1667, 0.2603], ["H", 0.8333, 0.5, 0.2603], ["H", 0.0, 0.8333, 0.2603], ["H", 0.0, 0.3333, 0.2603], ["O", 0.1571, 0.0747, 0.7371], ["O", 0.2732, 0.9257, 0.7741], ["Al", 0.5616, 0.3341, 0.8087], ["Dy", 0.4025, 0.1025, 0.7415], ["Al", 0.6787, 0.1219, 0.7882], ["O", 0.7893, 0.4814, 0.7592], ["O", 0.0979, 0.1772, 0.7975], ["Dy", 0.8198, 0.5344, 0.9299], ["Dy", 0.9722, 0.9813, 0.8266], ["O", 0.1582, 0.9771, 0.8386], ["O", 0.8402, 0.6782, 0.6419], ["O", 0.342, 0.1647, 0.9635], ["Al", 0.679, 0.1713, 0.9496], ["Al", 0.626, 0.6807, 0.9393], ["O", 0.042, 0.7474, 0.7362], ["Dy", 0.3618, 0.9969, 0.8191], ["O", 0.7467, 0.2074, 0.8587], ["Dy", 0.1937, 0.66, 0.9374], ["O", 0.851, 0.5041, 0.6966], ["Al", 0.8502, 0.8758, 0.8918], ["O", 0.5175, 0.5116, 0.962], ["O", 0.2373, 0.5907, 0.8947], ["O", 0.9565, 0.1292, 0.857], ["O", 0.1795, 0.5506, 0.6953], ["O", 0.4283, 0.9816, 0.8637], ["Dy", 0.2758, 0.3298, 0.8255], ["O", 0.339, 0.6568, 0.6423], ["O", 0.0395, 0.9943, 0.8972], ["O", 0.8327, 0.797, 0.8561], ["O", 0.5691, 0.6917, 0.7588], ["O", 0.5042, 0.6196, 0.9084], ["Al", 0.1068, 0.5994, 0.8743], ["O", 0.2583, 0.3966, 0.736], ["O", 0.9887, 0.5132, 0.9624], ["O", 0.8368, 0.178, 0.6438], ["O", 0.3304, 0.87, 0.9168], ["Al", 0.9921, 0.1772, 0.9486], ["O", 0.0183, 0.6529, 0.8996], ["O", 0.5145, 0.6791, 0.8448], ["Al", 0.8058, 0.1292, 0.8866], ["O", 0.9758, 0.8793, 0.6896], ["O", 0.5012, 0.5971, 0.7009], ["O", 0.2119, 0.7298, 0.8454], ["O", 0.3357, 0.1678, 0.643], ["O", 0.8984, 0.1823, 0.7053], ["O", 0.5804, 0.1027, 0.7165], ["Al", 0.6335, 0.7402, 0.7226], ["O", 0.1476, 0.3254, 0.6431], ["Dy", 0.67, 0.5265, 0.6758], ["Dy", 0.1973, 0.919, 0.8834], ["O", 0.4901, 0.311, 0.7093], ["O", 0.2586, 0.5226, 0.8106], ["Dy", 0.4834, 0.1549, 0.6728], ["O", 0.5086, 0.031, 0.964], ["O", 0.3584, 0.1229, 0.9103], ["O", 0.6812, 0.8437, 0.643], ["O", 0.9733, 0.2048, 0.9112], ["O", 0.2846, 0.6875, 0.7525], ["O", 0.5026, 0.497, 0.6423], ["O", 0.1942, 0.8584, 0.9637], ["Al", 0.8253, 0.3571, 0.8365], ["O", 0.8322, 0.1688, 0.9655], ["O", 0.696, 0.9112, 0.7095], ["Dy", 0.9391, 0.3791, 0.6768], ["O", 0.6623, 0.3373, 0.6456], ["O", 0.6644, 0.8247, 0.9634], ["Dy", 0.5503, 0.2059, 0.8785], ["Al", 0.1413, 0.5832, 0.8199], ["Dy", 0.3226, 0.475, 0.6704], ["Al", 0.107, 0.9196, 0.7164], ["Dy", 0.4755, 0.7189, 0.7982], ["O", 0.6838, 0.3305, 0.9634], ["O", 0.7382, 0.6533, 0.7204], ["Al", 0.9142, 0.4397, 0.773], ["O", 0.2593, 0.3026, 0.8793], ["O", 0.0058, 0.4696, 0.8467], ["Al", 0.1661, 0.748, 0.7631], ["O", 0.7214, 0.9383, 0.8924], ["O", 0.2792, 0.951, 0.7018], ["Dy", 0.3895, 0.3494, 0.9238], ["O", 0.8308, 0.2997, 0.8002], ["O", 0.4291, 0.2266, 0.8354], ["O", 0.9933, 0.0266, 0.9634], ["O", 0.0189, 0.5241, 0.6413], ["Dy", 0.4565, 0.7839, 0.8825], ["O", 0.7724, 0.7137, 0.9128], ["O", 0.8143, 0.6595, 0.9651], ["Dy", 0.4863, 0.4606, 0.7437], ["Al", 0.7266, 0.078, 0.7238], ["Dy", 0.6364, 0.5963, 0.869], ["Al", 0.8616, 0.5979, 0.7292], ["Dy", 0.847, 0.0066, 0.6703], ["O", 0.0008, 0.9912, 0.639], ["Al", 0.1974, 0.5229, 0.7337], ["O", 0.3511, 0.6651, 0.9653], ["O", 0.5503, 0.1907, 0.7849], ["O", 0.5547, 0.953, 0.8038], ["Dy", 0.0501, 0.2012, 0.751], ["O", 0.6046, 0.4156, 0.9023], ["O", 0.7819, 0.0973, 0.7608], ["Al", 0.9971, 0.8376, 0.6537], ["O", 0.4643, 0.9721, 0.6449], ["O", 0.1573, 0.3249, 0.9623], ["O", 0.4682, 0.4141, 0.7925], ["O", 0.0526, 0.6096, 0.7899], ["Al", 0.344, 0.0104, 0.9429], ["O", 0.7062, 0.4285, 0.8348], ["O", 0.6983, 0.1778, 0.9123], ["Al", 0.0815, 0.1709, 0.8857], ["O", 0.1487, 0.8288, 0.6414], ["O", 0.0221, 0.4084, 0.7487], ["Dy", 0.2742, 0.773, 0.6717]]}, "structure_after_r2scan": {"lattice_angstrom": [[9.228, 5.328, 0.0], [-9.228, 5.328, 0.0], [0.0, 0.0, 45.23]], "sites_fractional": [["Si", 0.0038, 0.5036, 0.6062], ["Si", 0.165, 0.8316, 0.6035], ["Si", 0.9992, 0.0001, 0.6029], ["Si", 0.1589, 0.3277, 0.607], ["Si", 0.3361, 0.6609, 0.6055], ["Si", 0.3315, 0.1649, 0.6071], ["Si", 0.4992, 0.4955, 0.6056], ["Si", 0.6665, 0.8319, 0.6069], ["Si", 0.4906, 0.9886, 0.6076], ["Si", 0.663, 0.3294, 0.6079], ["Si", 0.8286, 0.6623, 0.6045], ["Si", 0.8312, 0.1668, 0.6071], ["C", 0.1704, 0.6672, 0.5917], ["C", 0.3311, 0.9984, 0.592], ["C", 0.1664, 0.1663, 0.592], ["C", 0.3304, 0.4931, 0.5924], ["C", 0.4995, 0.8298, 0.5924], ["C", 0.4994, 0.3301, 0.5923], ["C", 0.6642, 0.6645, 0.592], ["C", 0.8318, 0.0007, 0.5919], ["C", 0.6606, 0.161, 0.5943], ["C", 0.8314, 0.4963, 0.593], ["C", 0.9967, 0.8296, 0.5909], ["C", 0.9967, 0.333, 0.5924], ["Si", 0.1678, 0.6667, 0.55], ["Si", 0.3334, 0.0001, 0.5504], ["Si", 0.1673, 0.1674, 0.5503], ["Si", 0.3326, 0.4983, 0.5505], ["Si", 0.5, 0.833, 0.5506], ["Si", 0.5, 0.3325, 0.5506], ["Si", 0.666, 0.6663, 0.5503], ["Si", 0.8326, 0.0005, 0.5503], ["Si", 0.6651, 0.1654, 0.5513], ["Si", 0.8323, 0.4985, 0.5507], ["Si", 0.9992, 0.8324, 0.5495], ["Si", 0.9993, 0.3331, 0.5506], ["C", 0.1667, 0.5, 0.5364], ["C", 0.3333, 0.8333, 0.5364], ["C", 0.1667, 1.0, 0.5364], ["C", 0.3333, 0.3333, 0.5364], ["C", 0.5, 0.6667, 0.5364], ["C", 0.5, 0.1667, 0.5364], ["C", 0.6667, 0.5, 0.5364], ["C", 0.8333, 0.8333, 0.5364], ["C", 0.6667, 1.0, 0.5364], ["C", 0.8333, 0.3333, 0.5364], ["C", 0.0, 0.6667, 0.5364], ["C", 0.0, 0.1667, 0.5364], ["Si", 0.1667, 0.5, 0.4945], ["Si", 0.3333, 0.8333, 0.4945], ["Si", 0.1667, 1.0, 0.4945], ["Si", 0.3333, 0.3333, 0.4945], ["Si", 0.5, 0.6667, 0.4945], ["Si", 0.5, 0.1667, 0.4945], ["Si", 0.6667, 0.5, 0.4945], ["Si", 0.8333, 0.8333, 0.4945], ["Si", 0.6667, 1.0, 0.4945], ["Si", 0.8333, 0.3333, 0.4945], ["Si", 0.0, 0.6667, 0.4945], ["Si", 0.0, 0.1667, 0.4945], ["C", 0.1667, 0.6667, 0.4806], ["C", 0.3333, 0.0, 0.4806], ["C", 0.1667, 0.1667, 0.4806], ["C", 0.3333, 0.5, 0.4806], ["C", 0.5, 0.8333, 0.4806], ["C", 0.5, 0.3333, 0.4806], ["C", 0.6667, 0.6667, 0.4806], ["C", 0.8333, 0.0, 0.4806], ["C", 0.6667, 0.1667, 0.4806], ["C", 0.8333, 0.5, 0.4806], ["C", 0.0, 0.8333, 0.4806], ["C", 0.0, 0.3333, 0.4806], ["Si", 0.1667, 0.6667, 0.4389], ["Si", 0.3333, 0.0, 0.4389], ["Si", 0.1667, 0.1667, 0.4389], ["Si", 0.3333, 0.5, 0.4389], ["Si", 0.5, 0.8333, 0.4389], ["Si", 0.5, 0.3333, 0.4389], ["Si", 0.6667, 0.6667, 0.4389], ["Si", 0.8333, 0.0, 0.4389], ["Si", 0.6667, 0.1667, 0.4389], ["Si", 0.8333, 0.5, 0.4389], ["Si", 0.0, 0.8333, 0.4389], ["Si", 0.0, 0.3333, 0.4389], ["C", 1.0, 0.5, 0.4251], ["C", 0.1667, 0.8333, 0.4251], ["C", 0.0, 0.0, 0.4251], ["C", 0.1667, 0.3333, 0.4251], ["C", 0.3333, 0.6667, 0.4251], ["C", 0.3333, 0.1667, 0.4251], ["C", 0.5, 0.5, 0.4251], ["C", 0.6667, 0.8333, 0.4251], ["C", 0.5, 1.0, 0.4251], ["C", 0.6667, 0.3333, 0.4251], ["C", 0.8333, 0.6667, 0.4251], ["C", 0.8333, 0.1667, 0.4251], ["Si", 1.0, 0.5, 0.3832], ["Si", 0.1667, 0.8333, 0.3832], ["Si", 0.0, 0.0, 0.3832], ["Si", 0.1667, 0.3333, 0.3832], ["Si", 0.3333, 0.6667, 0.3832], ["Si", 0.3333, 0.1667, 0.3832], ["Si", 0.5, 0.5, 0.3832], ["Si", 0.6667, 0.8333, 0.3832], ["Si", 0.5, 1.0, 0.3832], ["Si", 0.6667, 0.3333, 0.3832], ["Si", 0.8333, 0.6667, 0.3832], ["Si", 0.8333, 0.1667, 0.3832], ["C", 0.1667, 0.6667, 0.3693], ["C", 0.3333, 0.0, 0.3693], ["C", 0.1667, 0.1667, 0.3693], ["C", 0.3333, 0.5, 0.3693], ["C", 0.5, 0.8333, 0.3693], ["C", 0.5, 0.3333, 0.3693], ["C", 0.6667, 0.6667, 0.3693], ["C", 0.8333, 0.0, 0.3693], ["C", 0.6667, 0.1667, 0.3693], ["C", 0.8333, 0.5, 0.3693], ["C", 0.0, 0.8333, 0.3693], ["C", 0.0, 0.3333, 0.3693], ["H", 0.1667, 0.6667, 0.3456], ["H", 0.3333, 0.0, 0.3456], ["H", 0.1667, 0.1667, 0.3456], ["H", 0.3333, 0.5, 0.3456], ["H", 0.5, 0.8333, 0.3456], ["H", 0.5, 0.3333, 0.3456], ["H", 0.6667, 0.6667, 0.3456], ["H", 0.8333, 0.0, 0.3456], ["H", 0.6667, 0.1667, 0.3456], ["H", 0.8333, 0.5, 0.3456], ["H", 0.0, 0.8333, 0.3456], ["H", 0.0, 0.3333, 0.3456], ["Si", 0.9967, 0.5029, 0.9987], ["Si", 0.1694, 0.8372, 0.9997], ["Si", 0.9998, 0.0039, 0.9986], ["Si", 0.1685, 0.3349, 0.9989], ["Si", 0.338, 0.6676, 0.0001], ["Si", 0.3343, 0.1671, 0.9999], ["Si", 0.5046, 0.5047, 0.9988], ["Si", 0.6668, 0.8335, 0.9991], ["Si", 0.4987, 0.0011, 0.0018], ["Si", 0.6695, 0.3387, 0.0006], ["Si", 0.8322, 0.6689, 0.0004], ["Si", 0.8348, 0.1673, 0.0028], ["C", 0.1672, 0.6676, 0.0128], ["C", 0.3341, 0.0019, 0.0147], ["C", 0.1681, 0.1686, 0.0133], ["C", 0.3351, 0.4991, 0.0132], ["C", 0.502, 0.8365, 0.0139], ["C", 0.5013, 0.336, 0.0129], ["C", 0.6665, 0.6689, 0.0143], ["C", 0.8329, 1.0, 0.0141], ["C", 0.6676, 0.169, 0.0141], ["C", 0.8338, 0.5025, 0.0144], ["C", 0.0016, 0.8371, 0.0126], ["C", 0.0019, 0.3369, 0.0131], ["Si", 0.1663, 0.6665, 0.0551], ["Si", 0.333, 0.9999, 0.056], ["Si", 0.1669, 0.167, 0.0552], ["Si", 0.3336, 0.4991, 0.0552], ["Si", 0.5004, 0.8338, 0.0556], ["Si", 0.5002, 0.3343, 0.0553], ["Si", 0.6661, 0.6668, 0.0556], ["Si", 0.833, 0.9991, 0.0557], ["Si", 0.6667, 0.167, 0.0561], ["Si", 0.8335, 0.5004, 0.0558], ["Si", 0.0004, 0.8343, 0.055], ["Si", 0.001, 0.3346, 0.0554], ["C", 0.1667, 0.5, 0.0695], ["C", 0.3333, 0.8333, 0.0695], ["C", 0.1667, 1.0, 0.0695], ["C", 0.3333, 0.3333, 0.0695], ["C", 0.5, 0.6667, 0.0695], ["C", 0.5, 0.1667, 0.0695], ["C", 0.6667, 0.5, 0.0695], ["C", 0.8333, 0.8333, 0.0695], ["C", 0.6667, 1.0, 0.0695], ["C", 0.8333, 0.3333, 0.0695], ["C", 0.0, 0.6667, 0.0695], ["C", 0.0, 0.1667, 0.0695], ["Si", 0.1667, 0.5, 0.1113], ["Si", 0.3333, 0.8333, 0.1113], ["Si", 0.1667, 1.0, 0.1113], ["Si", 0.3333, 0.3333, 0.1113], ["Si", 0.5, 0.6667, 0.1113], ["Si", 0.5, 0.1667, 0.1113], ["Si", 0.6667, 0.5, 0.1113], ["Si", 0.8333, 0.8333, 0.1113], ["Si", 0.6667, 1.0, 0.1113], ["Si", 0.8333, 0.3333, 0.1113], ["Si", 0.0, 0.6667, 0.1113], ["Si", 0.0, 0.1667, 0.1113], ["C", 0.1667, 0.6667, 0.1253], ["C", 0.3333, 0.0, 0.1253], ["C", 0.1667, 0.1667, 0.1253], ["C", 0.3333, 0.5, 0.1253], ["C", 0.5, 0.8333, 0.1253], ["C", 0.5, 0.3333, 0.1253], ["C", 0.6667, 0.6667, 0.1253], ["C", 0.8333, 0.0, 0.1253], ["C", 0.6667, 0.1667, 0.1253], ["C", 0.8333, 0.5, 0.1253], ["C", 0.0, 0.8333, 0.1253], ["C", 0.0, 0.3333, 0.1253], ["Si", 0.1667, 0.6667, 0.167], ["Si", 0.3333, 0.0, 0.167], ["Si", 0.1667, 0.1667, 0.167], ["Si", 0.3333, 0.5, 0.167], ["Si", 0.5, 0.8333, 0.167], ["Si", 0.5, 0.3333, 0.167], ["Si", 0.6667, 0.6667, 0.167], ["Si", 0.8333, 0.0, 0.167], ["Si", 0.6667, 0.1667, 0.167], ["Si", 0.8333, 0.5, 0.167], ["Si", 0.0, 0.8333, 0.167], ["Si", 0.0, 0.3333, 0.167], ["C", 1.0, 0.5, 0.1808], ["C", 0.1667, 0.8333, 0.1808], ["C", 0.0, 0.0, 0.1808], ["C", 0.1667, 0.3333, 0.1808], ["C", 0.3333, 0.6667, 0.1808], ["C", 0.3333, 0.1667, 0.1808], ["C", 0.5, 0.5, 0.1808], ["C", 0.6667, 0.8333, 0.1808], ["C", 0.5, 1.0, 0.1808], ["C", 0.6667, 0.3333, 0.1808], ["C", 0.8333, 0.6667, 0.1808], ["C", 0.8333, 0.1667, 0.1808], ["Si", 1.0, 0.5, 0.2227], ["Si", 0.1667, 0.8333, 0.2227], ["Si", 0.0, 0.0, 0.2227], ["Si", 0.1667, 0.3333, 0.2227], ["Si", 0.3333, 0.6667, 0.2227], ["Si", 0.3333, 0.1667, 0.2227], ["Si", 0.5, 0.5, 0.2227], ["Si", 0.6667, 0.8333, 0.2227], ["Si", 0.5, 1.0, 0.2227], ["Si", 0.6667, 0.3333, 0.2227], ["Si", 0.8333, 0.6667, 0.2227], ["Si", 0.8333, 0.1667, 0.2227], ["C", 0.1667, 0.6667, 0.2366], ["C", 0.3333, 0.0, 0.2366], ["C", 0.1667, 0.1667, 0.2366], ["C", 0.3333, 0.5, 0.2366], ["C", 0.5, 0.8333, 0.2366], ["C", 0.5, 0.3333, 0.2366], ["C", 0.6667, 0.6667, 0.2366], ["C", 0.8333, 0.0, 0.2366], ["C", 0.6667, 0.1667, 0.2366], ["C", 0.8333, 0.5, 0.2366], ["C", 0.0, 0.8333, 0.2366], ["C", 0.0, 0.3333, 0.2366], ["H", 0.1667, 0.6667, 0.2603], ["H", 0.3333, 0.0, 0.2603], ["H", 0.1667, 0.1667, 0.2603], ["H", 0.3333, 0.5, 0.2603], ["H", 0.5, 0.8333, 0.2603], ["H", 0.5, 0.3333, 0.2603], ["H", 0.6667, 0.6667, 0.2603], ["H", 0.8333, 0.0, 0.2603], ["H", 0.6667, 0.1667, 0.2603], ["H", 0.8333, 0.5, 0.2603], ["H", 0.0, 0.8333, 0.2603], ["H", 0.0, 0.3333, 0.2603], ["O", 0.1639, 0.0596, 0.7353], ["O", 0.2705, 0.9048, 0.7734], ["Al", 0.5441, 0.3079, 0.8089], ["Dy", 0.4015, 0.0842, 0.741], ["Al", 0.6724, 0.1006, 0.7884], ["O", 0.7895, 0.4576, 0.758], ["O", 0.0974, 0.1423, 0.7928], ["Dy", 0.8163, 0.5341, 0.9302], ["Dy", 0.9741, 0.9575, 0.8248], ["O", 0.1463, 0.9333, 0.8382], ["O", 0.8374, 0.6733, 0.6417], ["O", 0.3401, 0.1573, 0.9637], ["Al", 0.6742, 0.1715, 0.9516], ["Al", 0.6161, 0.6808, 0.9392], ["O", 0.0424, 0.727, 0.7354], ["Dy", 0.3546, 0.974, 0.819], ["O", 0.7484, 0.1933, 0.8607], ["Dy", 0.1902, 0.6495, 0.9374], ["O", 0.8507, 0.4868, 0.6955], ["Al", 0.8445, 0.8668, 0.8916], ["O", 0.5172, 0.5121, 0.9618], ["O", 0.2244, 0.5759, 0.8948], ["O", 0.0295, 0.1508, 0.8489], ["O", 0.1807, 0.5402, 0.6956], ["O", 0.4238, 0.9723, 0.8642], ["Dy", 0.2493, 0.2963, 0.8246], ["O", 0.3414, 0.6496, 0.642], ["O", 0.033, 0.9872, 0.8958], ["O", 0.8198, 0.7871, 0.8561], ["O", 0.5711, 0.6745, 0.7592], ["O", 0.5015, 0.6283, 0.9075], ["Al", 0.0991, 0.5899, 0.8738], ["O", 0.259, 0.3798, 0.7336], ["O", 0.9851, 0.5089, 0.9623], ["O", 0.8359, 0.1717, 0.6437], ["O", 0.3255, 0.8586, 0.9167], ["Al", 0.9894, 0.1743, 0.948], ["O", 0.0159, 0.6525, 0.8985], ["O", 0.5006, 0.6622, 0.8438], ["Al", 0.7846, 0.1205, 0.8921], ["O", 0.9752, 0.8655, 0.6896], ["O", 0.5072, 0.5842, 0.7008], ["O", 0.2223, 0.7095, 0.8445], ["O", 0.3368, 0.1644, 0.6429], ["O", 0.8959, 0.1688, 0.7049], ["O", 0.5772, 0.0836, 0.7155], ["Al", 0.6385, 0.7252, 0.7231], ["O", 0.1459, 0.3228, 0.6432], ["Dy", 0.6713, 0.5155, 0.6753], ["Dy", 0.1927, 0.9107, 0.8846], ["O", 0.4914, 0.2962, 0.7088], ["O", 0.2441, 0.4919, 0.8096], ["Dy", 0.4828, 0.1438, 0.6722], ["O", 0.5061, 0.0256, 0.9644], ["O", 0.3582, 0.1113, 0.9109], ["O", 0.6764, 0.8384, 0.6424], ["O", 0.9646, 0.1944, 0.9096], ["O", 0.2835, 0.6648, 0.7546], ["O", 0.5046, 0.4934, 0.6419], ["O", 0.1925, 0.8517, 0.9636], ["Al", 0.8173, 0.3367, 0.8368], ["O", 0.8308, 0.1682, 0.965], ["O", 0.7011, 0.8964, 0.7101], ["Dy", 0.9469, 0.3689, 0.6761], ["O", 0.6586, 0.329, 0.645], ["O", 0.6639, 0.8256, 0.9632], ["Dy", 0.5424, 0.2003, 0.8773], ["Al", 0.1348, 0.5603, 0.8197], ["Dy", 0.3268, 0.4696, 0.6702], ["Al", 0.108, 0.901, 0.7157], ["Dy", 0.4612, 0.6953, 0.7968], ["O", 0.6796, 0.3312, 0.9638], ["O", 0.741, 0.636, 0.7207], ["Al", 0.9115, 0.4158, 0.773], ["O", 0.268, 0.2964, 0.8851], ["O", 0.995, 0.4613, 0.8466], ["Al", 0.1631, 0.7271, 0.7631], ["O", 0.7233, 0.9363, 0.8916], ["O", 0.2795, 0.9329, 0.7012], ["Dy", 0.3876, 0.3315, 0.9263], ["O", 0.8253, 0.2784, 0.8009], ["O", 0.4075, 0.2003, 0.8351], ["O", 0.993, 0.0262, 0.963], ["O", 0.0242, 0.5255, 0.6417], ["Dy", 0.4379, 0.7676, 0.8798], ["O", 0.7639, 0.7072, 0.9133], ["O", 0.8194, 0.6608, 0.9651], ["Dy", 0.4864, 0.443, 0.7431], ["Al", 0.7251, 0.0628, 0.7238], ["Dy", 0.6206, 0.5885, 0.8704], ["Al", 0.8615, 0.5761, 0.7286], ["Dy", 0.8419, 0.9959, 0.6698], ["O", 0.9989, 0.9864, 0.6392], ["Al", 0.1971, 0.5052, 0.7338], ["O", 0.3516, 0.6645, 0.965], ["O", 0.5424, 0.1672, 0.7858], ["O", 0.5482, 0.9308, 0.8039], ["Dy", 0.0526, 0.1817, 0.7484], ["O", 0.5993, 0.4087, 0.9028], ["O", 0.7764, 0.0821, 0.7607], ["Al", 0.9948, 0.8319, 0.6534], ["O", 0.4589, 0.9624, 0.6438], ["O", 0.154, 0.322, 0.9618], ["O", 0.4568, 0.388, 0.7911], ["O", 0.047, 0.5897, 0.7899], ["Al", 0.3427, 0.9993, 0.9432], ["O", 0.6862, 0.3926, 0.8358], ["O", 0.6838, 0.1744, 0.9142], ["Al", 0.0867, 0.1688, 0.8853], ["O", 0.1468, 0.8263, 0.6407], ["O", 0.0236, 0.389, 0.749], ["Dy", 0.2629, 0.7573, 0.67]]}, "definitions": "The barrier for holes is the channel's valence edge less the insulator's, and that for electrons is the insulator's conduction edge less the channel's. By our own rule, the glass's valence edge passes over one filled level for every 20 anions, which in oxides usually puts it 0.2 to 0.7 eV under the highest, and with nitrogen can put it further. Its conduction edge passes over up to as many empty levels that are spread over fewer than ten atoms.", "run_times": ["r²SCAN and HSE06 on the channel's crystal in our DFT code (8 atoms): 8 s on 16 vCPUs (Intel Xeon).", "melt, quench and vibrations of the glass with PET-MAD, 6 runs (110 atoms): 908 to 1,233 s each on 4 vCPUs (Intel Xeon).", "r²SCAN relaxation of the glass in our DFT code, 6 runs (110 atoms): 151 to 735 s each on 16 vCPUs (AMD EPYC, Intel Xeon).", "levels of the glass in our DFT code, once with HSE06 and twice with dielectric-dependent PBE0, 6 runs (110 atoms): 207 to 403 s each on 16 vCPUs (AMD EPYC, Intel Xeon).", "melt and quench of the insulator on the channel with PET-MAD, 10 runs (280 atoms): 691 to 2,024 s each on 16 vCPUs (AMD EPYC, Intel Xeon).", "r²SCAN relaxation of the stack in our DFT code, 10 runs (376 atoms): 154 to 596 s each on 16 vCPUs (AMD EPYC, Intel Xeon)."]}